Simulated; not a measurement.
{"formula": "ZnSi23", "space_group": "Pm-3n", "property": "Bader charges", "method": {"name": "r²SCAN, with Bader's analysis of the density", "program": "our DFT code", "known_error": "In our tests on over 100 crystals, our DFT code's and VASP's mean charges of an element differed by 0.01 e in the median, and by about 0.3 e at most, in perchlorates, where our DFT code's match a calculation with all the electrons."}, "notes": ["A Bader charge is not an oxidation state: in a salt it's usually smaller, and in an alloy it also counts how the atoms share the space.", "Our own script averages the atoms' charges, and gives any maximum of the density on a bond between two like atoms of a non-metal or metalloid to those atoms."], "values": {"mean_charges_e": {"Zn": 0.21, "Si": -0.01}, "mean_basin_volumes_Å3": {"Zn": 19.0, "Si": 21.3}}, "structure": {"cell": {"a": 10.199}, "sites": [["Zn", "2a", 0, 0, 0], ["Si", "6c", 0.25, 0, 0.5], ["Si", "16i", 0.1834, 0.1834, 0.1834], ["Si", "24k", 0, 0.3078, 0.1172]], "relaxed_in": "r²SCAN", "starting_structure": "a calculated one from the Alexandria database"}, "ground_state": {"method": "r²SCAN", "program": "our DFT code", "energy_above_hull_meV_per_atom": 124, "magnetic_order": "none"}, "notes_on_the_results": {"notes": ["The basins leave out 4% of the cell, where the density is under 0.001 electrons per bohr³.", "The remaining notes are on the crystal's structure and ground state.", "At its size, the gap in r²SCAN is typically 20 to 40% too narrow, by our tests, and can be under half the real one."]}, "run_times": {"this_property": ["Our DFT code, r²SCAN single point with Bader charges (48 atoms, 54 k-points): 21 s on 16 vCPUs (AMD EPYC)."]}}